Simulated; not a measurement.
{"series": "The residual resistivity of NiAl (CsCl type) with Ti on sites of Al", "what_changes": "their number", "about": "These values are gathered from the members' own records, and the series may have further members that aren't given here. A pair of members is compared in the methods that have both. The methods disagree on it if two put it in opposite orders, each by more than any stated margin, and it's otherwise too close to tell if one is within that margin. Signs are counted likewise. A percentage is null where the mean size is within the margin. Agreement between methods doesn't show that they're right.", "quantities": [{"quantity": "the residual resistivity, in µΩ·cm", "methods_and_checks": ["The Kubo–Greenwood formula on plane-wave DFT in VASP, with our own extrapolation from an added scattering rate η to none, in three random supercells of about 200 sites, with their atoms at rest after relaxations by a learned potential and then PBEsol. The cells' scatter leaves a value unsure by several per cent or more, in all the methods alike, so close members' order is unsure. We didn't calculate whether a crystal would hold so much disorder. We compared about 680 of our results with about 3 defects for each 100 sites, in PBEsol, with the dilute limit by another method and program, which they needn't match exactly. In hosts with ample carriers, about 530 defects with no spin gave a median of 0.99 times that limit, with four fifths between 0.78 and 1.22 times, and all between 0.3 and 2.5. Another 70 weak scatterers, whose limit is under 5 µΩ·cm, gave 0.8 to 2.3 times, and 34 that were run with spin 0.2 to 1.9. In semimetals and other hosts with few carriers, 46 gave 0.1 to 3.3 times. That leaves out the cases that we call unresolved and ten whose guests lay in another place, and no larger amount was compared. The functionals share these errors, so their spread is no bound on them. This method narrowly passed its lab check on crystals. r²SCAN (or PBEsol, for three with moments) was off by a factor of 1.32 on average, where our limit for passing is 1.35, against the measured residual resistivities of 21 crystals with 2 to 26% of vacancies or solutes. It gave 0.6 to 1.3 times the measured value, but 3.5 times for one nitride whose perfect crystal is unstable. It put in the right order all ten pairs that differ only in amount, and whose measured values differ by over 20%. None had interstitials or exchanged atoms, and none was of NiAl, TiN, Ru, Mo, Rh or Ir."], "members": [{"member": "2.8 for each 100 of all its sites, which is 6% of its Al sites", "r²SCAN": 19.2, "PBEsol": 20.4, "LDA": 21.0}, {"member": "6.1 for each 100 of all its sites, which is 12% of its Al sites", "r²SCAN": 39.9, "PBEsol": 42.0, "LDA": 43.2}, {"member": "11.8 for each 100 of all its sites, which is 24% of its Al sites", "r²SCAN": 70.6, "PBEsol": 73.8, "LDA": 75.8}], "agreement": {"margin": 2.0, "all methods": {"on_each_member's_sign": {"agree": 3, "disagree": 0}, "on_each_pair's_order": {"agree": 3, "disagree": 0}}, "PBEsol against r²SCAN": {"on_each_member's_sign": {"agree": 3, "disagree": 0}, "on_each_pair's_order": {"agree": 3, "disagree": 0}, "mean_difference": 2.17, "mean_absolute_difference_as_percent_of_the_mean_size": 5.0, "mean_absolute_difference_in_changes_between_members_as_percent_of_their_mean_size": 3.9}, "LDA against r²SCAN": {"on_each_member's_sign": {"agree": 3, "disagree": 0}, "on_each_pair's_order": {"agree": 3, "disagree": 0}, "mean_difference": 3.43, "mean_absolute_difference_as_percent_of_the_mean_size": 7.9, "mean_absolute_difference_in_changes_between_members_as_percent_of_their_mean_size": 6.6}}}]}